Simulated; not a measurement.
{"formula": "TiNi", "space_group": "Pm-3m", "property": "the elastic constants, and the bulk, shear and Young's moduli", "method": {"name": "small strains, starting from the crystal as relaxed in revPBE", "program": "our DFT code", "run_in": "revPBE", "as_run": ["Our DFT code strained the relaxed crystal, in revPBE."], "in_general": "The cell is strained slightly along each independent direction, its atoms are relaxed, and the elastic constants are read from the stresses, in the ground state's own method and magnetic order. The moduli are Hill's means for a dense polycrystal at 0 K. They say how a perfect crystal gives at first, and nothing of when it yields or breaks. Our DFT code, VASP or ABINIT gives the forces and stresses, and our own scripts fit the constants to them. Outside our DFT code they also relax the atoms, and they correct VASP's stress for its cutoff."}, "notes": ["Our DFT code strained the relaxed crystal, in revPBE."], "structure": {"cell": {"a": 3.03}, "sites": [["Ti", "1a", 0, 0, 0], ["Ni", "1b", 0.5, 0.5, 0.5]], "relaxed_in": "revPBE", "starting_structure": "a calculated one from the Materials Project"}, "values": {"bulk_modulus_in_GPa": 152, "shear_modulus_in_GPa": 30, "Young's_modulus_in_GPa": 85}, "notes_on_the_results": {"notes": ["Elastic constants in GPa (atoms relaxed under strains of about 2%): C₁₁ = 172, C₁₂ = 142, C₄₄ = 47.6.", "A polycrystal, by Hill's mean: bulk modulus 152 GPa, shear modulus 30.3 GPa, Young's modulus 85.2 GPa, Poisson's ratio 0.41."]}, "run_times": {"this_calculation": ["Our DFT code, revPBE relaxation in a fixed cell for the elastic constants, 2 runs (2 atoms, 27×27×27 k-mesh, 1 step): 4 to 7 s each on 16 vCPUs (AMD EPYC)."]}}